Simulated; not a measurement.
{"formula": "CaBi2O4", "space_group": "R3m", "property": "lattice thermal conductivity", "of": {"temperature_K": 300}, "method": {"name": "harmonic phonons by finite displacements in r²SCAN", "program": "Our DFT code for the forces and phonopy 4.13 for the interpolation, with our own scripts for the force constants and sums", "known_error": "In our tests of r²SCAN, 11 of 136 crystals with a measured structure had an imaginary mode, and in 7 crystals whose lowest mode was at 20i to 73i cm⁻¹, VASP's lay within 9 cm⁻¹ of it."}, "notes": ["Wavevectors q are in the reciprocal axes of the conventional cell.", "The vibrations are calculated without spin–orbit coupling, which can shift them with such heavy atoms.", "The remaining notes are on the crystal's structure and ground state.", "The gap in r²SCAN is typically 20 to 30% too narrow, by our tests.", "With spin–orbit coupling a gap in r²SCAN is usually too narrow, so it needn't be nearer the real one than the gap without."], "structure": {"cell": {"a": 7.008, "c": 17.048}, "sites": [["Ca", "3a", 0, 0, 0], ["Ca", "3a", 0, 0, 0.3758], ["Bi", "3a", 0, 0, 0.6188], ["Bi", "9b", 0.1683, 0.8317, 0.8306], ["O", "3a", 0, 0, 0.2381], ["O", "3a", 0, 0, 0.7474], ["O", "9b", 0.1536, 0.8464, 0.0891], ["O", "9b", 0.1787, 0.8213, 0.5831]], "relaxed_in": "r²SCAN", "starting_structure": "a calculated one from the Materials Project"}, "values": {"conductivity_W_per_m_K": null}, "ground_state": {"method": "r²SCAN", "program": "our DFT code", "energy_above_hull_meV_per_atom": 148, "magnetic_order": "none"}, "notes_on_the_results": {"notes": ["No conductivity was calculated, since the Boltzmann equation needs every phonon to be real.", "There are imaginary modes at 4 of the 4 wavevectors that were calculated. The lowest calculated mode is 151i cm⁻¹ at q = (0, 1/2, 1). It has 97% of its kinetic energy on O, and moves the atoms mostly perpendicular to c. O moves furthest. So the crystal would distort at 0 K, unless zero-point motion prevents it. Heat can make such a structure stable, which harmonic phonons can't show.", "The remaining notes are on the crystal's structure and ground state.", "The crystal lies 148 meV per atom above another structure of this formula, one from the Materials Project in space group C2/c."]}, "run_times": {"this_property": ["Our DFT code, r²SCAN single point (14 atoms, 128 k-points): 35 s on 4 vCPUs (Intel Xeon).", "Our DFT code, r²SCAN single point, 83 runs: from 8 s (14 atoms, 128 k-points) to 72 s (28 atoms, 64 k-points) on 16 vCPUs, summing to 49 min.", "Our DFT code, r²SCAN DFPT permittivity and Born charges with their ground state (14 atoms, 4×4×4 k-mesh, further k-points of its own for the field's response): 17 s on 16 vCPUs (Intel Xeon).", "phonopy, phonon spectrum and thermal properties from given force constants (14 atoms): 4 s on 4 vCPUs (Intel Xeon).", "phonopy, phonon density of states from given force constants (14 atoms): 1 s on 4 vCPUs (Intel Xeon).", "Together these used 13 vCPU-hours."]}}